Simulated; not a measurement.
{"formula": "SnSiO3", "space_group": "R-3", "property": "band gap under pressure", "method": {"name": "r²SCAN+rVV10, from cells of slightly less and more volume with the shape and atoms relaxed, at 0 K", "program": "dft", "known_error": "In our tests of r²SCAN on nine mostly stiff crystals without moments, the gap's dE/d ln V was on average 1.0 eV from the measured one and its dE/dP 7 meV per GPa, though a soft crystal's error per GPa can be many times that."}, "notes": ["Its molecules, chains or layers are only weakly bound to one another, so the modulus, and any slope per GPa, is rough.", "The slopes leave out spin–orbit coupling, which can change them.", "The remaining notes are on the crystal's structure and ground state.", "The gap in r²SCAN+rVV10 is typically 20 to 30% too narrow, by our tests."], "caution": "The crystal's structure or ground state is in some doubt; see the notes after the results.", "structure": {"cell": {"a": 4.69, "c": 20.961}, "sites": [["Sn", "6c", 0, 0, 0.1043], ["Si", "6c", 0, 0, 0.3333], ["O", "18f", 0.0003, 0.3714, 0.0466]], "relaxed_in": "r²SCAN+rVV10", "starting_structure": "a calculated one from the Open Quantum Materials Database"}, "values": {"gap_slope_with_pressure_meV_per_GPa": -397, "gap_slope_with_log_volume_eV": 9.88, "least_direct_gap_slope_with_log_volume_eV": 3.64, "hydrostatic_bulk_modulus_GPa": 24.9}, "ground_state": {"method": "r²SCAN+rVV10", "program": "dft", "energy_above_hull_meV_per_atom": 50, "band_gap_eV": 1.77, "band_gap_with_spin_orbit_eV": 1.77, "magnetic_order": "none"}, "notes_on_the_results": {"notes": ["With 2% less and more volume (steps of 0.02 in ln V), and the shape and atoms relaxed, the pressure changes by +0.59 and −0.40 GPa, which is a bulk modulus of 24.9 GPa. Each 1% of volume changes a by 0.04% and c by 0.91%.", "The r²SCAN+rVV10 gap changes by −196 meV when squeezed and by +199 meV when stretched, so dE/d ln V is 9.88 eV and dE/dP is −396.5 meV per GPa.", "The least direct gap changes by −72 meV when squeezed and by +74 meV when stretched, so its dE/d ln V is 3.64 eV and its dE/dP is −146.1 meV per GPa.", "The remaining notes are on the crystal's structure and ground state.", "Another structure of this formula, one from the Materials Project in space group P2/c, lies 12 meV per atom below the crystal."]}, "run_times": {"this_property": ["r²SCAN+rVV10 relaxation in a fixed cell, 5 runs (10 atoms, 320 k-points): from 5 s (1 step) to 11 s (4 steps) on 16 vCPUs (AMD EPYC), summing to 41 s.", "r²SCAN+rVV10 single point with band energies, 3 runs (10 atoms, 81 k-points, bands at 53 k-points): 10 s each on 4 vCPUs (AMD EPYC), summing to 30 s.", "Together these used 13 vCPU-minutes."]}}